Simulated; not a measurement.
{"formula": "Rb3ZrTe3", "space_group": "C2/m", "property": "relaxed structure and formation energy", "method": {"name": "r²SCAN+rVV10", "program": "dft"}, "notes": ["A learned potential took the relaxation's first steps, and DFT finished it. No distortion of lower symmetry was looked for, except any that an order of spins or orbitals brings, so the crystal may be unstable against one.", "The values with spin–orbit coupling rest on a further run, with no atom moved. All the others leave it out.", "The hull is built from a list of measured and predicted phases of these elements, in the same method. Most of those were relaxed by a learned potential and then loosely by DFT, which in a few left the potential's cell as it was.", "In our tests the cohesive energies of 22 transition metals missed by 0.4 eV per atom on average, and a compound carries its elements' errors in proportion.", "A label such as Rb1 counts that element's sites, in the structure's order.", "The formation energy is relative to bcc Rb, ω-Zr (lower in r²SCAN+rVV10 than its usual form) and trigonal Te.", "Our list of phases has no other structure of this formula, so none was compared.", "Without spin–orbit coupling, a narrow gap in r²SCAN+rVV10 of a compound of Sb, Te, Hg or Tl can be too wide as well as too narrow."], "structure": {"cell": {"a": 9.509, "b": 14.283, "c": 9.23, "beta": 105.77}, "sites": [["Rb", "4g", 0, 0.1625, 0], ["Rb", "4h", 0, 0.2894, 0.5], ["Rb", "4i", 0.3958, 0, 0.1238], ["Zr", "4i", 0.1431, 0, 0.6395], ["Te", "4i", 0.1468, 0, 0.3355], ["Te", "8j", 0.2167, 0.3417, 0.218]], "relaxed_in": "r²SCAN+rVV10", "before_relaxation": {"source": "a calculated one from the Alexandria database", "space_group": "C2/m", "cell": {"a": 9.813, "b": 15.047, "c": 9.087, "beta": 105.33}, "sites": [["Rb", "4g", 0, 0.1693, 0], ["Rb", "4h", 0, 0.2705, 0.5], ["Rb", "4i", 0.3957, 0, 0.1325], ["Zr", "4i", 0.1481, 0, 0.637], ["Te", "4i", 0.1273, 0, 0.3205], ["Te", "8j", 0.2106, 0.3486, 0.2229]]}}, "values": {"formation_energy_eV_per_atom": -1.172, "energy_above_hull_meV_per_atom": 31, "cohesive_energy_eV_per_atom": 3.46, "band_gap_eV": 0.82, "gap_is_direct": true, "least_direct_gap_eV": 0.82, "density_g_per_cm3": 4.02, "volume_Å3_per_atom": 43.09, "magnetic_order": "none", "formation_energy_with_spin_orbit_eV_per_atom": -1.167, "band_gap_with_spin_orbit_eV": 0.81, "least_direct_gap_with_spin_orbit_eV": 0.81, "dimensions_of_bonding": 3, "is_polar": false, "nearest_neighbours_Å": {"Zr–Te": 2.77, "Rb–Rb": 3.41, "Rb–Te": 3.46}, "neighbours": {"Rb1": "6 Te (2 at 3.55, 2 at 3.78 and 2 at 3.82 Å) and 2 Rb at 4.30 Å [RbTe₆ octahedron, angles 73 to 105°]", "Rb2": "6 Te (2 at 3.71, 2 at 3.81 and 2 at 4.46 Å) and 2 Zr at 4.43 Å [2 more Te at 4.74 Å]", "Rb3": "3 Rb (1 at 3.41 and 2 at 4.30 Å) and 5 Te (1 at 3.46, 2 at 3.71 and 2 at 3.79 Å)", "Zr": "4 Te (2 at 2.77, 1 at 2.82 and 1 at 2.83 Å) and 1 Zr at 3.20 Å [ZrTe₄ tetrahedron]", "Te1": "2 Zr at 2.82 and 2.83 Å (69° apart) and 5 Rb (1 at 3.46, 2 at 3.82 and 2 at 4.46 Å)", "Te2": "1 Zr at 2.77 Å and 6 Rb at 3.55 to 3.81 Å"}, "lowest_mixture_of_other_formulas": [{"formula": "Rb4ZrTe4", "space_group": "P4_2/nmc", "share_of_atoms": 0.643, "formation_energy_eV_per_atom": -1.233, "structure_is_from": "Alexandria"}, {"formula": "Rb2Te", "space_group": "Pnma", "share_of_atoms": 0.214, "formation_energy_eV_per_atom": -1.198, "structure_is_from": "the Materials Project"}, {"formula": "ZrTe", "space_group": "P-6m2", "share_of_atoms": 0.143, "formation_energy_eV_per_atom": -1.074, "structure_is_from": "the Materials Project"}], "energy_above_that_mixture_meV_per_atom": 31}, "notes_on_the_results": {"notes": ["Through its 4 Te, Zr shares an edge with 1 Zr. That count leaves out Rb.", "No moments survive from a start with parallel spins.", "The band gap is direct, at the zone-boundary point k = (0, 1, 0). The valence bands are as high at the zone-boundary point k = (0.5, 0.5, 0), to within 0.01 eV. Here k is in the reciprocal axes of the conventional cell."], "on_the_method": {"known_error": "On compounds with a large volume per atom in our tests, it missed measured formation enthalpies by 0.06 eV per atom and volumes by 1.7% on average. Its competing phases and elements may have used any of our builds. Put on one zero, their energies agreed within 0.13 meV per atom in nine of ten, but about one magnetic run in fifty ended in another state."}}, "run_times": {"relaxation_and_ground_state": ["The learned potential PET-MAD, first guess at the structure, which DFT may not use (14 atoms): 12 s on 4 vCPUs (AMD EPYC).", "r²SCAN+rVV10 single point, 2 runs (14 atoms): 7 s (3×3×3 k-mesh) and 14 s (18 k-points, spin-polarised) on 4 vCPUs (AMD EPYC).", "r²SCAN+rVV10 single point (14 atoms, 64 k-points): 11 s on 16 vCPUs (Intel Xeon).", "r²SCAN+rVV10 relaxation, 2 runs (14 atoms): 6 s (64 k-points, 2 steps) and 21 s (30 k-points, 7 steps) on 16 vCPUs.", "r²SCAN+rVV10 single point with band energies, 2 runs (14 atoms, 45 k-points): 9 s (bands at 31 k-points) and 11 s (bands at 78 k-points) on 16 vCPUs.", "r²SCAN+rVV10+SOC single point with band energies (14 atoms, 3×3×3 k-mesh, bands at 10 k-points): 12 s on 16 vCPUs (AMD EPYC).", "Together these used 21 vCPU-minutes."]}}